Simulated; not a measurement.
{"compound": "Mg(C6H8B)2", "formula": "C12H16B2Mg", "g_per_mol": 206.2, "ligands_with_charges_guessed_from_their_bond_lengths": {"C6H8B": "CB1C=C[CH-]C=C1, bound by 1 B and 5 C"}, "crystal": "The start is a measured structure (at 203 K, Xiaolai Zheng et al., 2000, doi:10.1021/ic000575x; COD 4321660). As it's used here, it's in P2_1/c and is made of molecules, with 2 C12H16B2Mg in a primitive cell.", "method": "Plane-wave PAW DFT in VASP 6.6.1, at 520 eV, without spin–orbit coupling. rev-vdW-DF2 relaxed the crystal, with its cell and in its starting symmetry unless a mode at Γ proved clearly unstable, and the free molecule. r²SCAN-D4, r²SCAN+rVV10 and, in all but the dearest crystals, PBE0-D4 are single points on those structures. The compound is taken to stay this crystal and to evaporate whole: melting, other crystal forms, the loss of a ligand and decomposition weren't calculated, so a value doesn't show that it can be sublimed. Each molecule is in a cube that keeps it over 9 Å from its images, with a dipole correction. The crystal's k-mesh is 3×2×2 for its energies, in a primitive cell of 6.6×8.2×11.5 Å. PBE0's exact exchange is cut off at 7 Å in both phases. No larger or smaller molecule was tried in the vapour. Every method shares rev-vdW-DF2's harmonic vibrations. The crystal has no thermal expansion or disorder, which overstates the entropy of sublimation and the pressure. The gas is ideal, with one conformer and any mirror image. Above its melting point the real pressure is the liquid's, which is lower. The vibrations come from finite differences, of 0.007 Å in the gas and 0.007 Å in the crystal, in a cell of 124 atoms at one k-point, with Phonopy and no dipole–dipole correction. Imaginary modes count as real, and none as under 8 cm⁻¹. By our own approximation, each group that can turn has a weak further spring, so that its entropy tends to a free rotor's and doesn't grow without limit.", "known_errors": ["In a check against measurements, rev-vdW-DF2 met our marks for enthalpies and temperatures, but missed our mark for changes between like compounds. They're mostly halides, carbonyls, cyclopentadienyls and β-diketonates, with no amide or alkoxide. Some vibrations, single points and gases' shapes were redone after its first scores.", "On 69 measured crystals the enthalpy's mean error was 13% in rev-vdW-DF2, 13% in r²SCAN-D4, 19% in r²SCAN+rVV10 and 11% in PBE0-D4, with biases of +8%, +3%, +17% and +3%. Part of that is the measurements', as two of one compound differ by 13% on average, in the 39 that have several. In rev-vdW-DF2 the change between 92 like pairs was off by 14 kJ/mol (81% of its mean size), with the right sign in 40 of the 53 changes of 10 kJ/mol or more.", "On 29, the kelvins at which a measured pressure is reached were off by 8%, 12%, 8% and 12%, in that order of methods, and the pressures by a mean 1.0, 1.6, 1.0 and 1.7 powers of ten. For the 16 metal-organics, hypothetical packings included, log10 of the calculated pressure over the measured one averaged +1.2, +1.9, +0.1 and +2.4, and 9 M(acac)3's entropies of sublimation were 12 to 20% too high, which r²SCAN+rVV10's high enthalpies offset.", "Hypothetical packings were off by 24% in 25 enthalpies and 15% in 6 temperatures, in rev-vdW-DF2. The worst temperature, ZrBr4's, was off by -44%.", "A second DFT program, our DFT code, repeated 44 early crystals' static energies on the same structures. It differed by a mean 1.5% in r²SCAN+rVV10, but was always lower in rev-vdW-DF2: by 4 to 7% for compounds with carbon, and by up to 18% for halides.", "In small crystals, 680 eV (six tested) or finer grids (five) moved the static energies by 0.6% at most. Another 3 Å on the least vacuum and the mesh's least repeat (eleven) moved them by up to 0.3%, or 2% in SbI3. A larger cell for the vibrations moved six crystals' entropies by up to 1.6%, and their lowest optical modes by up to 7%, but in 39 whose first cell had forces of over 0.04 eV/Å it moved the entropy by up to 6%, and in 17 of those a low mode by 10 to 58%. ", "For a random 30 early molecules of over 35 atoms, a longer search of the gas's shapes, from another seed, gained at most 0.6 kJ/mol (0.3% of the static energy). "], "spin": {"net_unpaired_electrons": "0", "about": "No other spin of the crystal's own molecule was calculated."}, "sublimation": [{"change": "Mg(C6H8B)2, crystal → Mg(C6H8B)2, gas", "static_energy_kJ_per_mol": {"rev-vdW-DF2": 99.3, "r²SCAN-D4": 86.0, "r²SCAN+rVV10": 99.6, "PBE0-D4": 83.9, "range": "15.7 kJ/mol, 17% of their mean size"}, "enthalpy_at_298_K_kJ_per_mol": {"rev-vdW-DF2": 93.5, "r²SCAN-D4": 80.2, "r²SCAN+rVV10": 93.8, "PBE0-D4": 78.1, "range": "15.7 kJ/mol, 18% of their mean size"}, "entropy_at_298_K_and_1_bar_J_per_mol_K": 216, "zero_point_change_kJ_per_mol": -4.4}], "vapour_pressure_over_the_crystal": {"°C": [25, 75, 125], "log10_Pa": {"r²SCAN-D4": [2.2, 4.2, 5.7], "r²SCAN+rVV10": [2.2], "PBE0-D4": [2.6, 4.6, 6.0]}, "K_at_which_it_is_133_Pa_(1_Torr)": {"rev-vdW-DF2": 345, "r²SCAN-D4": 296, "r²SCAN+rVV10": 346, "PBE0-D4": 288, "range": "58 K, 18% of their mean size"}}, "parts_of_the_first_static_energy_kJ_per_mol": {"parting_the_rigid_molecules_in_rev-vdW-DF2": 101.0, "their_relaxing_in_the_gas_in_rev-vdW-DF2": -1.8, "the_D4_term_of_r²SCAN-D4": 52.2, "the_D4_term_of_PBE0-D4": 85.7}, "in_rev-vdW-DF2": {"mean_bonds_Å": {"measured": {"Mg–B": 2.436, "Mg–C": 2.403}, "relaxed_crystal": {"Mg–B": 2.427, "Mg–C": 2.409}, "gas": {"Mg–B": 2.445, "Mg–C": 2.414}}, "crystal": {"density_g_per_cm3": 1.132, "short_contacts_between_molecules_Å": {"C···H": 2.59, "H···H": 2.37, "C···C": 3.6}, "lowest_optical_modes_at_Γ_cm-1": "25 35 39 48 48 53 63 66 72 73 74 76", "space_group": "P2_1/c", "hall_symbol": "-P 2ybc", "cell_Å_and_degrees": [6.561, 8.19, 11.521, 90.0, 102.312, 90.0], "fractional_sites": "Mg 0.0000 0.0000 0.5000; C 0.6152 0.3142 0.4233; C 0.7720 0.1119 0.6122; C 0.0308 0.2846 0.5288; C 0.9423 0.0520 0.6980; C 0.1907 0.2186 0.6180; C 0.1486 0.1038 0.7015; B 0.8004 0.2431 0.5223; H 0.4620 0.2606 0.4260; H 0.6010 0.4480 0.4321; H 0.6424 0.2941 0.3329; H 0.6192 0.0590 0.6149; H 0.0808 0.3689 0.4662; H 0.9181 0.9594 0.7624; H 0.3538 0.2528 0.6226; H 0.2768 0.0525 0.7677"}, "gas": {"Mg(C6H8B)2": {"search": "The learned potential OrbMol-v2 relaxed 24 shaken starts, with any groups turned, and no other isomer tried. DFT relaxed the shape that it has in the crystal's start, and the potential's lowest. They ended within 0.3 kJ/mol. One ring was then turned halfway to its next atom and it was relaxed again, which gained under 0.3 kJ/mol, if anything.", "ligand_atoms_at_bonding_distance": "Mg has 2 B and 10 C", "dipole_D": 0.0, "symmetry_within_0.3_Å": {"symmetry_number": 2}, "lowest_modes_cm-1": "3i 45 62 64 83 92 150 150 165 229 240 246", "structure_Å": "Mg 0.000 0.000 0.000; C 1.690 -2.484 2.052; C -1.690 2.484 -2.052; C 2.303 -0.411 0.353; C 0.687 0.068 2.263; C -0.687 -0.068 -2.263; C -2.303 0.411 -0.353; C 2.237 0.957 0.020; C 0.683 1.417 1.855; C -0.683 -1.417 -1.855; C -2.237 -0.957 -0.020; C 1.442 1.865 0.753; C -1.442 -1.865 -0.753; B 1.587 -0.971 1.586; B -1.587 0.971 -1.586; H 1.914 -3.180 1.227; H 2.516 -2.596 2.779; H 0.783 -2.845 2.564; H -1.914 3.180 -1.227; H -2.516 2.596 -2.779; H -0.783 2.845 -2.564; H 2.925 -1.037 -0.299; H 0.039 -0.183 3.112; H -0.039 0.183 -3.112; H -2.925 1.037 0.299; H 2.782 1.341 -0.849; H 0.054 2.148 2.375; H -0.054 -2.148 -2.375; H -2.782 -1.341 0.849; H 1.393 2.912 0.449; H -1.393 -2.912 -0.449"}}}, "doubts": ["Some of these results are doubtful; see the notes after them."], "notes_on_the_results": {"doubts": ["Free Mg(C6H8B)2 has 1 mode under 15 cm⁻¹ in size. Unless it's only a group's turning, such a mode swings too far in the harmonic model, and each may overstate the pressure two to four times."]}, "run_times": ["r²SCAN single point on a molecule, to choose its spin, in VASP (31 atoms): 50 s on 16 vCPUs (AMD EPYC).", "rev-vdW-DF2 relaxation of a crystal and its cell in VASP (62 atoms): 395 s on 16 vCPUs (Intel Xeon).", "rev-vdW-DF2 force constants of a crystal by finite differences in VASP (124 atoms): 2,443 s on 16 vCPUs (Intel Xeon).", "phonons and free energies from the force constants, in Phonopy (62 atoms): 4 s on 4 vCPUs (AMD EPYC).", "single points on a crystal, up to r²SCAN+rVV10, in VASP (62 atoms): 144 s on 16 vCPUs (Intel Xeon).", "single points on a crystal, up to PBE0, in VASP (62 atoms): 1,025 s on 16 vCPUs (AMD EPYC).", "rev-vdW-DF2 single point on a molecule in its crystal's shape, in VASP (31 atoms): 82 s on 16 vCPUs (AMD EPYC).", "a search of a molecule's shapes, with the learned potential OrbMol-v2 (31 atoms): 68 s on 8 vCPUs (Intel Xeon).", "rev-vdW-DF2 relaxation of a molecule in VASP, 3 runs (31 atoms): 532 to 1,196 s each on 16 vCPUs (Intel Xeon).", "rev-vdW-DF2 force constants of a molecule by finite differences in VASP, 2 runs (31 atoms): 1,254 to 1,644 s each on 16 vCPUs (Intel Xeon).", "single points on a molecule, up to r²SCAN+rVV10, in VASP (31 atoms): 230 s on 16 vCPUs (Intel Xeon).", "single points on a molecule, up to PBE0, in VASP (31 atoms): 206 s on 16 vCPUs (Intel Xeon)."]}